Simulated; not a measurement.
{"formula": "Zr3ZnAl", "space_group": "Cmcm", "property": "orbital make-up of the electronic states", "method": {"name": "r²SCAN, with Löwdin's projections of the states", "program": "our DFT code", "known_error": "In our tests on 61 crystals, our DFT code and VASP agreed within 0.05 eV on a centre and 1 point on a share nine times in ten, but another choice of orbitals often changes a share by 10 to 60% of itself, and typically moves a centre by 0.1 eV, or by 0.3 for an early metal's d and 0.7 for a metal's p."}, "notes": ["Our DFT code projects the states on free atoms' orbitals, made orthogonal by Löwdin's method, and our own script averages over energy, so counts and shares are approximate.", "A shell's centre is the mean energy of the middle 80% of its filled states, over all its element's atoms, and its marks are the means around their 10% and 90% points. Its count includes its share of the bonds, so a formally empty shell has one too.", "In our tests against measurement (in arXiv:1505.05245 and arXiv:2007.11150), r²SCAN put the d states of Zn and Cd 1.6 to 3.2 eV too high.", "Energies are from the Fermi level, and states are counted down to −17 eV. A shell may have gaps between its marks, so its centre is a mean and needn't be a level. Weight in a distant band can pull a mark far out, and the centre too.", "Densities of states are of both spins, and are converged to about 5%, except beside narrow peaks and in dips. Those at the Fermi level are averaged over about 0.1 eV, so beside a steep edge they take in its tail.", "The rest of the states lies in shells that aren't named, such as most elements' outer s, or in no orbital, as between the atoms. Most metals' empty p shells aren't projected on, so their neighbours' counts and shares take in part of that weight."], "values": {"filled_shells": {"Zr 4d": {"electrons_per_atom": 3.2, "centre_eV": -1.65, "lower_mark_eV": -4.2, "upper_mark_eV": -0.4}, "Zn 3d": {"electrons_per_atom": 9.9, "centre_eV": -7.34, "lower_mark_eV": -7.4, "upper_mark_eV": -7.3}, "Al 3p": {"electrons_per_atom": 2.6, "centre_eV": -2.36, "lower_mark_eV": -5.1, "upper_mark_eV": -0.6}}, "states_at_the_fermi_level_per_eV_per_atom": 0.61, "mean_states_per_eV_per_atom_in_ranges_from_the_fermi_level": {"−1.5 to 0 eV": 0.84, "−0.3 to 0 eV": 0.62, "0 to 0.3 eV": 0.46, "0 to 1.5 eV": 0.94}, "shares_at_the_fermi_level_percent": {"Zr 4d": 76, "Al 3p": 7, "the rest": 17}, "states_at_the_fermi_level_per_eV_per_atom_of_its_element": {"Zr 4d": 0.77, "Zn 3d": 0.007, "Al 3p": 0.22}}, "structure": {"cell": {"a": 4.753, "b": 17.729, "c": 4.753}, "sites": [["Zr", "4c", 0, 0.0561, 0.25], ["Zr", "4c", 0, 0.2499, 0.25], ["Zr", "4c", 0, 0.4433, 0.25], ["Zn", "4c", 0, 0.6524, 0.25], ["Al", "4c", 0, 0.8455, 0.25]], "relaxed_in": "r²SCAN", "starting_structure": "a calculated one from the Alexandria database"}, "ground_state": {"method": "r²SCAN", "program": "our DFT code", "energy_above_hull_meV_per_atom": 78, "magnetic_order": "none"}, "notes_on_the_results": {"notes": ["Within 1.5 eV of the Fermi level the density of states, per eV and atom and averaged over about 0.1 eV, is highest (1.36) at +1.15 eV. Within 1.5 eV of the Fermi level it is lowest (0.43) at +0.20 eV."]}, "run_times": {"this_property": ["Our DFT code, r²SCAN single point with density of states (10 atoms, 8×8×8 k-mesh, 14×14×14 k-mesh for the density of states): 36 s on 16 vCPUs (AMD EPYC)."]}}